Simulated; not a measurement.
{"formula": "AlNb3(PO4)6", "space_group": "R3", "property": "Seebeck coefficient against doping and temperature", "of": {"carriers": "holes"}, "method": {"name": "Boltzmann equation at a constant relaxation time, on r²SCAN's bands with spin–orbit coupling", "program": "The DFT code and BoltzTraP2 26.3.1", "known_error": "In our only tests with gaps over 1 eV in r²SCAN, on three oxides and TiCoSb, whose gaps reach 2.2 eV, it fell short of all 14 measured coefficients, typically by a third."}, "notes": ["BoltzTraP2 interpolated the bands from 21 k-points that symmetry leaves distinct, and misses further points near the edges by about 4 meV.", "Each mass is that of one parabolic band with as many holes and the same conductivity or Seebeck coefficient.", "The values without an axis are for grains of all orientations side by side.", "While one sign of carrier conducts, the coefficient depends on how the relaxation time changes with energy, and not on its length. The second set of values has scattering in proportion to the density of states, which in doped crystals missed measurements by more, nearly always falling short, and sometimes had the wrong sign.", "Doping only moves the Fermi level in the static crystal's bands, which is crude at 10²¹ per cm³. Phonon drag and polarons are left out, and whether the crystal can be so doped or so heated isn't calculated.", "The remaining notes are on the crystal's structure and ground state.", "In a wide-gap oxide of Ti, V, Nb, Ta, Mo or W, the gap in r²SCAN is typically 0 to 15% below the measured edge of absorption, by our tests."], "caution": "Some of these results are doubtful; see the notes after them.", "values": {"net_doping_per_cm3": [1e+18, 1e+19, 1e+20, 1e+21], "seebeck_coefficient_microvolt_per_K": {"300 K": [725, 527, 332, 156], "600 K": [795, 596, 398, 200], "900 K": [819, 620, 422, 222]}, "seebeck_coefficient_with_scattering_by_density_of_states_microvolt_per_K": {"300 K": [616, 418, 226, 77], "600 K": [737, 539, 342, 156], "900 K": [786, 588, 390, 196]}, "seebeck_coefficient_by_axis_microvolt_per_K": {"a": {"300 K": [709, 511, 316, 139], "600 K": [782, 583, 385, 188], "900 K": [810, 612, 413, 214]}, "c": {"300 K": [785, 587, 391, 202], "600 K": [825, 627, 428, 227], "900 K": [836, 637, 438, 236]}}, "conductivity_over_relaxation_time_1e18_per_ohm_m_s": {"300 K": [0.0032, 0.032, 0.31, 2.4], "600 K": [0.0018, 0.018, 0.18, 1.7], "900 K": [0.0013, 0.013, 0.13, 1.2]}, "conductivity_over_relaxation_time_by_axis_1e18_per_ohm_m_s": {"a": {"300 K": [0.0038, 0.038, 0.36, 2.7], "600 K": [0.0019, 0.019, 0.19, 1.7], "900 K": [0.0013, 0.013, 0.13, 1.2]}, "c": {"300 K": [0.002, 0.02, 0.2, 1.9], "600 K": [0.0017, 0.017, 0.17, 1.6], "900 K": [0.0013, 0.013, 0.13, 1.3]}}, "fermi_level_below_the_valence_band_top_eV": {"300 K": [-0.16, -0.1, -0.04, 0.03], "600 K": [-0.38, -0.26, -0.14, -0.01], "900 K": [-0.62, -0.44, -0.26, -0.07]}, "conductivity_mass_in_electron_masses": {"300 K": [8.9, 8.9, 9.2, 12], "600 K": [15, 15, 15, 17], "900 K": [21, 21, 21, 23]}, "seebeck_mass_in_electron_masses": {"300 K": [6.0, 6.0, 6.1, 6.5], "600 K": [5.2, 5.2, 5.1, 4.8], "900 K": [4.1, 4.1, 4.1, 3.9]}, "highest_power_factor_over_relaxation_time_1e10_W_per_m_K2_s": {"300 K": 6.0, "600 K": 6.7, "900 K": 6.0}, "doping_at_that_power_factor_per_cm3": {"300 K": 8e+20, "600 K": 1e+21, "900 K": 1e+21}, "seebeck_coefficient_at_that_power_factor_microvolt_per_K": {"300 K": 172, "600 K": 200, "900 K": 222}, "gap_of_these_bands_eV": 3.39}, "structure": {"cell": {"a": 8.595, "c": 22.054}, "sites": [["Al", "3a", 0, 0, 0.0007], ["Nb", "3a", 0, 0, 0.2183], ["Nb", "3a", 0, 0, 0.4995], ["Nb", "3a", 0, 0, 0.7163], ["P", "9b", 0.0046, 0.728, 0.1048], ["P", "9b", 0.015, 0.2958, 0.6089], ["O", "9b", 0.0182, 0.1979, 0.2658], ["O", "9b", 0.0413, 0.8443, 0.0506], ["O", "9b", 0.0322, 0.2003, 0.5522], ["O", "9b", 0.036, 0.8299, 0.764], ["O", "9b", 0.1645, 0.697, 0.116], ["O", "9b", 0.1664, 0.4679, 0.3297], ["O", "9b", 0.164, 0.6919, 0.8302], ["O", "9b", 0.1802, 0.4722, 0.6181]], "relaxed_in": "r²SCAN", "starting_structure": "a calculated one from the Materials Project"}, "ground_state": {"method": "r²SCAN", "program": "dft", "energy_above_hull_meV_per_atom": 0, "magnetic_order": "none"}, "notes_on_the_results": {"notes": ["The holes are so heavy that they may hop rather than move in bands, which the calculation assumes.", "The bands have a gap of 3.39 eV, against a gap of 3.40 eV without spin–orbit coupling.", "Within 0.3 eV of their top, the valence bands have maxima at Γ (one valley), at Γ (one valley, shared by 2 bands, 0.06 eV lower) and at the zone-boundary point k = (0, 0, 1.5) (one valley, 0.29 eV lower). Here k is in the reciprocal axes of the conventional cell. Valleys with a barrier of under 15 meV between them count as one.", "The highest power factor is sought among the dopings of 10¹⁷ to 10²¹ per cm³ that give the coefficient the carriers' own sign, and leave the Fermi level within 0.5 eV of the gap. At 600 and 900 K it is still rising at one of those limits."]}, "run_times": {"this_property": ["r²SCAN+SOC single point with band energies, 2 runs (34 atoms, 25 k-points): 28 s (bands at 18 k-points) and 73 s (bands at 31 k-points) on 16 vCPUs.", "BoltzTraP2, band interpolation and Boltzmann transport (34 atoms, 46 bands, 21 irreducible k-points): 8 s on 4 vCPUs (Intel Xeon).", "BoltzTraP2, band interpolation and search for valleys (34 atoms, 46 bands, 21 irreducible k-points): 2 s on 4 vCPUs (Intel Xeon).", "Together these used 28 vCPU-minutes."]}}